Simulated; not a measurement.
{"material": "amorphous SiO₂/largely crystalline HfO₂ with an oxide layer of 50% Ta and 50% Y", "family": "dipole layers between amorphous silica and largely crystalline hafnia", "design": {"dopant": "Y", "codopant": "Ta", "share": 50}, "added_cations_1e14_per_cm2": {"Ta": 3.63, "Y": 3.63}, "method": "Learned potentials made this structure. NEP89 quenched the two films, and PET-MAD relaxed them, and then, with every mass set to 25 u, melted the middle of the stack at 5000 K, held it at 3200 K for 4.5 ps, cooled it to 1400 K in 9 ps and then to 100 K, and relaxed it. r²SCAN at 500 eV (PAW, Γ point, dipole correction) then relaxed it for up to 12 steps, towards 0.12 eV/Å. Atoms tagged 0 stayed where the potentials put them, and those tagged 2 moved as one body. The undoped stacks' and crystalline oxides' values were calculated beforehand in the DFT code, with the same PAW files. A threshold shift is the vacuum step of a blank, which is the same stack with a layer of HfO₂, less this stack's.", "check_against_measurements": "This method missed its check: for six elements, differences between mean shifts were 0.32 V off, where 0.25 was allowed and predicting no change gives 0.44. That supports a large change's direction, and not its size. The other quantities are unchecked. Measured with Y alone, in other stacks: −0.14 V for 0.1 nm of its oxide, and −0.22 V for 0.7 nm (Zheng et al., IEEE Transactions on Electron Devices, 2022).", "limits": "There is no silicon channel, gate metal or fixed charge, and the layer was put at the interface by hand. The potentials have no explicit long-range electrostatics. PET-MAD's energies favour large dipoles more than r²SCAN's do, so it probably exaggerates differences between layers. The slab's free faces can set its gap. The melt's height is fixed by an assumed volume for each oxide, which the added thickness mostly repeats.", "note": "This is one small glass. Its step scatters from glass to glass by 0.6 to 1.2 V, depending on the layer, so only the mean of many is a prediction. A state's shares are as the DFT code divides it among the atoms, and another division would give other shares.", "zero_of_the_shifts": "The blank only adds HfO₂ to HfO₂, which should shift nothing, yet its vacuum step lies 0.26 ± 0.05 V from that of the stack with no layer, for an unknown cause. So the zero of these shifts is unsure by about that much, and those from the blank were mostly more negative than the measured ones. This layer's mean shift is negative from the blank and positive from the stack with no layer, so the calculation doesn't show which way it moves a threshold.", "threshold_shift_of_all_cells_V": {"mean": -0.255, "standard_error": 0.076, "cells": 125, "mean_from_the_stack_with_no_layer": 0.014}, "r2SCAN": {"vacuum_step_hafnia_less_silica_eV": -2.025, "slab_gap_eV": 2.997, "highest_filled_state_shares": {"Si": 0.03, "O": 0.95, "Hf": 0.0, "Ta": 0.0, "Y": 0.01}, "lowest_empty_state_shares": {"Si": 0.0, "O": 0.51, "Hf": 0.46, "Ta": 0.02, "Y": 0.0}, "threshold_shift_V": 0.865, "largest_force_left_eV_per_angstrom": 0.115, "dopants": {"Ta": {"effective_coordination_number": 5.08, "oxygen_bond_angstrom": 1.949, "share_of_its_oxygens_on_Si": 0.27, "share_of_its_oxygens_on_Hf": 0.64}, "Y": {"effective_coordination_number": 5.38, "oxygen_bond_angstrom": 2.26, "share_of_its_oxygens_on_Si": 0.38, "share_of_its_oxygens_on_Hf": 0.57}}, "Si_O_Si_bridges": 41, "oxygens_on_one_Si": 14, "O_O_bonds": 0}, "structure_from_the_learned_potentials": {"cell_angstrom": [10.5, 10.5, 30.0], "elements": "Si Si O O Si O Si O Si Si O O O O O O Si O O Si O O Si O O O O O Si O O O O Si O O Si Si O O Si O Si Si O O Si Si O O O O O O Si O O O O O O O Si O O Si O Si Si O O Si O O O O O O Hf O Hf O O O Hf O O O O O O O Hf O O Hf O O O Hf O Hf Hf Hf Hf O Hf O Hf Hf O Hf O O O O O Hf O O Hf Hf O O Hf Hf O O O O O O O O O Hf Hf O O O Hf O Hf Hf Ta O O O Y O Y Ta Y O O O Ta O O O O Y O O O O O Ta", "tags": "010100001110000111011110010011111110011000011100010101100011100111101110222111122111211111221222111121221221211221212112212121111211122211211112111111111111111111111111", "positions_angstrom": [[4.026, 0.804, 6.263], [7.89, 4.204, 11.628], [7.85, 9.579, 5.417], [5.834, 7.733, 9.995], [6.425, 9.243, 6.174], [7.815, 1.216, 8.631], [9.622, 6.257, 6.092], [5.628, 2.714, 8.91], [4.712, 7.967, 11.17], [2.612, 2.392, 10.979], [7.013, 6.606, 14.098], [0.784, 2.546, 5.572], [5.471, 4.987, 5.623], [0.204, 5.222, 5.392], [9.85, 6.064, 7.711], [4.064, 7.279, 8.243], [6.945, 2.119, 9.724], [2.178, 9.339, 9.032], [6.724, 6.075, 7.684], [5.505, 6.628, 8.799], [0.188, 4.695, 10.062], [3.516, 3.531, 10.29], [0.403, 4.344, 11.64], [9.876, 7.841, 5.745], [8.093, 5.905, 5.582], [4.687, 9.481, 11.718], [2.8, 4.302, 5.511], [1.184, 4.244, 7.585], [6.969, 6.922, 12.472], [6.456, 1.341, 11.016], [1.554, 6.576, 8.866], [1.906, 1.574, 9.769], [2.768, 1.765, 14.765], [4.65, 3.942, 9.207], [5.305, 5.311, 9.753], [3.598, 0.368, 7.796], [8.024, 10.09, 8.54], [2.669, 7.752, 9.122], [8.548, 0.266, 12.496], [4.524, 2.376, 6.107], [1.084, 0.961, 5.875], [5.212, 10.276, 5.79], [9.383, 9.387, 5.987], [8.685, 9.418, 11.63], [6.892, 3.615, 12.709], [3.43, 1.335, 11.849], [1.238, 4.073, 5.973], [2.177, 0.593, 8.585], [4.113, 4.438, 7.764], [4.882, 0.513, 13.808], [6.049, 7.687, 5.776], [5.256, 6.956, 12.428], [2.629, 0.649, 5.394], [8.343, 9.541, 10.025], [4.295, 1.286, 15.161], [6.734, 9.429, 7.777], [9.28, 9.691, 7.592], [1.032, 0.646, 7.463], [7.81, 3.463, 10.173], [1.406, 3.078, 11.79], [3.237, 7.554, 10.675], [10.432, 10.447, 5.294], [4.257, 4.004, 6.206], [10.121, 8.74, 11.916], [7.47, 8.403, 12.196], [9.61, 3.169, 15.582], [1.378, 9.839, 15.788], [0.467, 5.274, 8.605], [3.778, 10.461, 12.636], [7.65, 5.829, 11.53], [2.57, 9.717, 13.332], [6.55, 6.152, 6.09], [5.523, 9.823, 23.895], [7.989, 8.404, 22.552], [2.974, 9.947, 24.008], [1.657, 0.97, 18.249], [7.493, 6.276, 20.577], [1.196, 10.029, 20.438], [3.844, 4.382, 16.725], [10.497, 9.974, 24.051], [9.825, 1.4, 23.698], [9.594, 0.067, 18.698], [0.179, 8.153, 21.98], [2.76, 7.123, 14.383], [9.592, 4.738, 23.565], [5.16, 3.126, 18.091], [7.684, 9.806, 16.491], [8.44, 8.454, 19.193], [4.338, 0.544, 19.406], [1.719, 2.745, 20.231], [3.085, 6.604, 23.935], [8.013, 4.552, 22.381], [5.979, 1.766, 19.965], [0.589, 3.063, 23.844], [8.458, 6.43, 24.026], [6.745, 10.008, 22.325], [3.872, 0.286, 16.382], [2.717, 2.77, 17.055], [6.952, 3.434, 20.451], [2.52, 6.578, 18.43], [5.553, 1.348, 22.089], [4.731, 8.966, 19.594], [4.228, 8.286, 23.446], [1.918, 3.059, 22.319], [6.862, 3.368, 16.76], [2.741, 8.313, 22.032], [1.63, 10.01, 22.401], [8.965, 8.665, 14.492], [4.28, 1.1, 23.699], [10.174, 5.995, 16.981], [8.175, 7.009, 16.738], [9.65, 8.079, 23.603], [0.398, 6.49, 23.907], [5.297, 8.606, 21.613], [2.819, 4.851, 22.091], [1.605, 5.264, 16.835], [5.806, 1.79, 24.706], [7.195, 6.939, 18.685], [9.486, 2.79, 19.714], [8.676, 3.01, 24.407], [6.954, 6.378, 22.508], [8.82, 4.504, 20.292], [8.064, 0.92, 22.977], [0.188, 1.314, 21.962], [4.348, 4.987, 23.6], [0.299, 1.301, 19.79], [10.487, 4.807, 21.771], [3.911, 6.499, 16.659], [5.169, 6.803, 19.411], [3.504, 3.064, 23.769], [6.915, 4.914, 18.35], [9.456, 5.892, 18.929], [3.34, 4.692, 14.714], [5.577, 6.816, 23.882], [2.758, 1.195, 22.177], [1.712, 6.514, 22.337], [4.862, 6.333, 14.666], [6.179, 8.826, 18.275], [6.036, 4.343, 24.386], [4.389, 3.01, 20.48], [3.21, 2.278, 18.966], [5.356, 5.22, 21.862], [5.331, 4.737, 19.814], [6.866, 2.857, 23.467], [7.79, 10.185, 18.338], [5.446, 2.329, 15.552], [9.067, 4.155, 16.796], [0.202, 4.072, 14.767], [6.961, 1.531, 13.092], [1.125, 5.481, 12.605], [3.337, 8.699, 16.083], [1.71, 1.115, 16.282], [0.062, 8.303, 19.667], [3.454, 4.775, 18.77], [5.742, 4.873, 15.88], [9.432, 4.027, 12.182], [7.532, 8.191, 15.411], [0.791, 7.51, 17.775], [0.242, 6.76, 15.078], [7.155, 1.519, 18.177], [1.664, 6.693, 20.218], [0.64, 8.701, 13.743], [6.909, 10.437, 20.27], [8.133, 2.618, 15.164], [5.455, 8.196, 15.276], [3.233, 8.501, 18.4], [0.017, 1.881, 16.034], [1.554, 5.498, 14.466]]}, "structure_after_r2SCAN": {"cell_angstrom": [10.5, 10.5, 30.0], "elements": "Si Si O O Si O Si O Si Si O O O O O O Si O O Si O O Si O O O O O Si O O O O Si O O Si Si O O Si O Si Si O O Si Si O O O O O O Si O O O O O O O Si O O Si O Si Si O O Si O O O O O O Hf O Hf O O O Hf O O O O O O O Hf O O Hf O O O Hf O Hf Hf Hf Hf O Hf O Hf Hf O Hf O O O O O Hf O O Hf Hf O O Hf Hf O O O O O O O O O Hf Hf O O O Hf O Hf Hf Ta O O O Y O Y Ta Y O O O Ta O O O O Y O O O O O Ta", "tags": "010100001110000111011110010011111110011000011100010101100011100111101110222111122111211111221222111121221221211221212112212121111211122211211112111111111111111111111111", "positions_angstrom": [[4.026, 0.804, 6.263], [7.936, 4.273, 11.488], [7.85, 9.579, 5.417], [5.922, 7.73, 9.9], [6.425, 9.243, 6.174], [7.815, 1.216, 8.631], [9.622, 6.257, 6.092], [5.628, 2.714, 8.91], [4.818, 7.983, 11.068], [2.617, 2.366, 10.95], [7.232, 6.535, 13.898], [0.784, 2.546, 5.572], [5.471, 4.987, 5.623], [0.204, 5.222, 5.392], [9.85, 6.064, 7.711], [4.062, 7.265, 8.24], [6.963, 2.144, 9.686], [2.186, 9.344, 9.052], [6.724, 6.075, 7.684], [5.51, 6.603, 8.764], [0.186, 4.627, 10.025], [3.528, 3.525, 10.308], [0.42, 4.279, 11.59], [9.876, 7.841, 5.745], [8.093, 5.905, 5.582], [4.883, 9.506, 11.575], [2.8, 4.302, 5.511], [1.184, 4.244, 7.585], [7.133, 6.939, 12.302], [6.502, 1.402, 11.007], [1.557, 6.572, 8.91], [1.886, 1.61, 9.727], [2.873, 1.757, 14.521], [4.648, 3.941, 9.208], [5.307, 5.31, 9.752], [3.598, 0.368, 7.796], [8.024, 10.09, 8.54], [2.678, 7.754, 9.124], [8.641, 0.343, 12.458], [4.524, 2.376, 6.107], [1.084, 0.961, 5.875], [5.212, 10.276, 5.79], [9.383, 9.387, 5.987], [8.797, 9.506, 11.587], [6.875, 3.784, 12.561], [3.435, 1.251, 11.748], [1.238, 4.073, 5.973], [2.177, 0.593, 8.585], [4.113, 4.438, 7.764], [5.082, 0.599, 13.651], [6.049, 7.687, 5.776], [5.422, 6.969, 12.288], [2.629, 0.649, 5.394], [8.344, 9.553, 10.02], [4.403, 1.354, 14.97], [6.734, 9.429, 7.777], [9.28, 9.691, 7.592], [1.032, 0.646, 7.463], [7.857, 3.486, 10.068], [1.402, 3.001, 11.793], [3.309, 7.587, 10.67], [10.432, 10.447, 5.294], [4.257, 4.004, 6.206], [10.268, 8.87, 11.769], [7.634, 8.448, 12.232], [9.753, 3.149, 15.357], [1.513, 9.826, 15.55], [0.467, 5.274, 8.605], [3.996, 10.458, 12.528], [7.823, 5.908, 11.302], [2.932, 9.617, 13.353], [6.55, 6.152, 6.09], [5.722, 9.9, 23.569], [8.187, 8.481, 22.227], [3.172, 10.023, 23.683], [1.823, 0.988, 17.996], [7.695, 6.385, 20.264], [1.36, 10.07, 20.134], [4.054, 4.323, 16.416], [10.695, 10.051, 23.726], [10.023, 1.477, 23.373], [9.777, 0.121, 18.369], [0.369, 8.201, 21.652], [2.883, 7.075, 14.132], [9.79, 4.814, 23.24], [5.36, 3.136, 17.896], [7.793, 9.808, 16.201], [8.644, 8.483, 18.798], [4.532, 0.56, 19.143], [1.866, 2.79, 19.924], [3.283, 6.681, 23.61], [8.211, 4.629, 22.056], [6.166, 1.823, 19.653], [0.787, 3.14, 23.519], [8.656, 6.506, 23.7], [6.943, 10.085, 22.0], [4.014, 0.316, 16.162], [2.898, 2.754, 16.787], [7.103, 3.491, 20.189], [2.69, 6.58, 18.057], [5.751, 1.424, 21.764], [4.804, 8.98, 19.285], [4.426, 8.363, 23.121], [2.116, 3.136, 21.994], [7.07, 3.412, 16.579], [2.939, 8.39, 21.707], [1.828, 10.086, 22.076], [9.287, 8.68, 14.341], [4.478, 1.177, 23.374], [10.303, 6.002, 16.677], [8.322, 7.024, 16.44], [9.848, 8.156, 23.278], [0.596, 6.566, 23.582], [5.488, 8.689, 21.288], [3.017, 4.928, 21.766], [1.762, 5.24, 16.491], [6.004, 1.867, 24.381], [7.332, 7.006, 18.384], [9.635, 2.836, 19.447], [8.874, 3.086, 24.082], [7.152, 6.455, 22.183], [8.977, 4.563, 19.983], [8.262, 0.996, 22.652], [0.381, 1.375, 21.645], [4.546, 5.064, 23.275], [0.445, 1.345, 19.496], [10.686, 4.886, 21.452], [4.075, 6.485, 16.352], [5.301, 6.83, 19.11], [3.703, 3.141, 23.444], [7.114, 4.95, 18.124], [9.665, 5.921, 18.639], [3.558, 4.671, 14.439], [5.775, 6.893, 23.557], [2.956, 1.272, 21.852], [1.91, 6.59, 22.012], [5.078, 6.289, 14.432], [6.327, 8.904, 18.073], [6.235, 4.419, 24.061], [4.525, 3.048, 20.218], [3.372, 2.291, 18.701], [5.555, 5.286, 21.544], [5.459, 4.77, 19.532], [7.064, 2.934, 23.142], [7.971, 10.227, 18.039], [5.47, 2.477, 15.38], [9.215, 4.136, 16.576], [0.332, 4.038, 14.544], [7.095, 1.68, 13.023], [1.206, 5.453, 12.427], [3.544, 8.73, 15.686], [1.827, 1.093, 16.042], [0.261, 8.323, 19.332], [3.617, 4.771, 18.443], [5.964, 4.912, 15.683], [9.434, 3.992, 12.13], [7.752, 8.22, 15.078], [0.948, 7.484, 17.446], [0.387, 6.728, 14.811], [7.351, 1.581, 17.844], [1.9, 6.765, 19.888], [0.882, 8.633, 13.517], [7.217, 10.567, 19.978], [8.258, 2.633, 14.944], [5.649, 8.178, 14.989], [3.378, 8.508, 18.028], [0.12, 1.851, 15.837], [1.734, 5.46, 14.272]]}, "run_times": ["melt and quench of 2 cells with the learned potential PET-MAD, 64 runs (168 atoms): 2,266 to 6,217 s each on 4 vCPUs (AMD EPYC, Intel Xeon).", "r²SCAN relaxation, 128 runs (168 atoms): 132 to 744 s each on 16 vCPUs (AMD EPYC, Intel Xeon).", "HSE06 single point, 4 runs (168 atoms): 416 to 631 s each on 16 vCPUs (AMD EPYC)."]}